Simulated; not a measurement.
{"material": "amorphous InGaZnO₄", "defect": "Ag in place of In", "method": "These results are calculated by density functional theory, in the hybrid HSE06 unless a key names another functional. The film is modelled by 6 periodic cells, with no surface, which were chosen from 8 for a low energy and a wide gap. First the learned potential PET-MAD-S 1.6 quenched them from the melt at about 60 K/ps, with springs to keep hot anions from pairing. r²SCAN then aged each by keeping whichever of over 100 local disturbances lowered it, and r²SCAN+rVV10 relaxed it to zero stress. Plain r²SCAN then relaxed its atoms once more. Each site is a random In atom of a cell. The film only relaxes about the defect, and isn't melted or annealed with it, so an impurity that was there during growth may be bonded otherwise. Our plane-wave PAW DFT code relaxed each charge at fixed volume and spin, first in r²SCAN (500 eV) from distorted starts and from the neighbouring charges' structures, and then in HSE06 (450 eV) from the best of those, at the k-point (¼, ¼, ¼), with Γ too for the band edges. Spin–orbit coupling and zero-point motion are left out. Charged cells have Kumagai and Oba's correction, and vertical levels that of Gake et al., both in our own code, with the film's dielectric constants from perturbation theory in r²SCAN, at Γ in one to three of its cells.", "known_error": "In our tests, mostly on vacancies, H and main-group guests in oxides and nitrides, a site's thermodynamic level in HSE06 moved by 0.05 eV in VASP at the same structures (root mean square), by 0.2 in a cell four times as large, and by 0.2 with 60% more starts, which moved a mean of six sites by 0.1. Most hardly moved, and a few by 1 eV or more. Those starts moved HSE06's vertical levels by 0.4 eV, and formation energies in both HSE06 and r²SCAN by 0.2, apart from two sites in Si₃N₄. Where we compared them, HSE06's gaps of such cells lay from about 1.5 eV under measured ones (SiO₂ and AlN) to about 1 over (Nb₂O₅), so whether a level near an edge is in a real film's gap isn't settled.", "check_against_measurements": "In HSE06, eleven vertical levels in amorphous oxides were 0.9 eV from measured absorption, photoemission and detrapping energies (root mean square), which misses our bar of 0.6, though an absorption also has the attraction that these leave out. The error in a change was 1.2 eV, against 2.1 for predicting none. HSE06's thermodynamic levels in two silicate glasses failed against redox potentials in melts: under 80% of pairs were in order, and changes were worse than predicting none. A melt compensates each charge and these cells don't, and the errors follow the defect's charge, by about 1 eV for each unit.", "definitions": "A level is the Fermi level at which two relaxed charges are equal in energy, whatever barrier lies between them. A vertical level keeps the atoms of its first charge, and has no attraction between electron and hole. Each method's edges are its own highest filled and lowest empty levels of the same cell with nothing added. They can be tail states, and they and the film's own traps can lie on the miscoordinated atoms that a fast quench leaves. U is the level at which a charge gains an electron less that at which it loses one. It is given only at sites where every carrier is on or beside the defect, and the spin on the Ag changes in both steps with no bond between anions made or broken, so its mean needn't be the difference of the mean levels. A carrier counts as spread if under about half of it lies in a sphere of 15 atoms' volume. So small a cell can't hold a shallow, hydrogen-like state. A state with no unpaired electron is spin-restricted. Each method has its own state of each charge, which is the lowest that it found, except that one with a spread carrier has to be 0.7 eV lower to count, and one with a carrier trapped elsewhere 0.5 eV. Charges that weren't tried can be lower, as the film itself can trap further carriers. A bond is any contact within 0.45 Å of the covalent radii's sum that no third atom bridges at over 80°. Formation energies have the Fermi level at the method's own valence edge, and exchange atoms with fcc Ag and tetragonal In. They leave out what the glass itself gained, where undoing the defect shows a gain. If the Ag held all the change, its formal valence would be the charge plus 3. An atom's spin or share is that in its Voronoi cell.", "charges_tried": ["+1", "0", "−1", "−2"], "site": "1 of 6", "place_angstrom": [5.66, 10.84, 2.97], "bonds_of_the_In_that_was_there_in_r2scan": "O at 2.07, O at 2.07, O at 2.22, O at 2.22, O at 2.26, O at 2.30 Å", "the_host_cells_atoms_by_number_of_bonds_in_r2scan": {"Ga": {"4": 6, "5": 8, "6": 1}, "In": {"5": 6, "6": 9}, "O": {"2": 1, "3": 20, "4": 38, "5": 1}, "Zn": {"4": 11, "5": 3, "6": 1}}, "structure_before_relaxing_made_from_the_r2scan_host": {"lattice_angstrom": [[10.942, -0.154, -0.306], [-0.154, 10.827, 0.158], [-0.302, 0.157, 10.75]], "positions_angstrom": {"Ga1": [3.92, 10.62, 8.98], "Ga2": [4.67, 2.75, 1.48], "Ga3": [8.18, 0.43, 5.32], "Ga4": [5.01, 9.77, 6.33], "Ga5": [0.41, 10.18, 9.8], "Ga6": [4.98, 7.7, 8.51], "Ga7": [7.88, 6.59, 10.1], "Ga8": [2.89, 10.76, 1.01], "Ga9": [5.82, 5.01, 3.67], "Ga10": [0.45, 5.38, 10.34], "Ga11": [8.26, 3.6, 6.56], "Ga12": [8.92, 6.56, 2.73], "Ga13": [6.26, 7.88, 3.9], "Ga14": [7.44, 6.81, 6.64], "Ga15": [8.37, 9.06, 1.46], "In16": [-0.2, 1.94, 5.29], "In17": [5.55, 2.37, 5.08], "In18": [5.35, 5.43, 0.11], "In19": [1.69, 7.91, 7.05], "In20": [1.86, 0.28, 6.72], "In21": [2.35, 1.67, 3.27], "In22": [3.07, 6.03, 2.58], "In23": [0.12, 4.09, 2.6], "In24": [2.75, 7.51, -0.29], "In25": [2.45, 4.02, 5.53], "In26": [0.57, 8.9, 2.4], "In27": [7.82, 9.44, 8.82], "In28": [8.68, 3.73, 10.2], "In29": [10.15, 1.23, 0.97], "O30": [9.84, 9.07, 9.24], "O31": [10.08, 5.34, 3.38], "O32": [4.79, 6.64, 4.02], "O33": [7.09, 9.92, 10.76], "O34": [3.82, 6.34, 9.24], "O35": [3.52, 3.52, 7.54], "O36": [9.29, 3.31, 8.1], "O37": [1.39, 9.42, 11.23], "O38": [9.79, 8.13, 3.26], "O39": [4.58, 4.26, 5.17], "O40": [9.6, 5.67, 9.81], "O41": [1.33, 4.12, 9.21], "O42": [6.87, 3.57, 4.03], "O43": [8.33, 0.29, 7.45], "O44": [0.33, 1.56, 7.42], "O45": [2.93, 1.9, 1.26], "O46": [1.66, 6.07, 0.93], "O47": [4.3, 7.04, 1.15], "O48": [4.81, 9.42, 4.46], "O49": [6.53, 3.07, 7.01], "O50": [3.78, 11.0, 7.17], "O51": [2.11, 4.25, 3.4], "O52": [8.77, 2.26, 5.42], "O53": [2.21, -0.34, 2.62], "O54": [9.93, 10.03, 1.48], "O55": [2.04, 1.89, 5.3], "O56": [8.43, 5.36, 6.09], "O57": [6.29, 0.52, 5.81], "O58": [7.02, 4.96, 10.36], "O59": [2.82, 0.84, 9.75], "O60": [5.72, 6.28, 7.21], "O61": [6.14, 7.41, 10.08], "O62": [4.22, 3.69, 10.53], "O63": [6.76, 8.94, 2.45], "O64": [2.45, 5.96, 6.43], "O65": [1.06, 6.87, 9.0], "O66": [7.18, 8.17, 5.47], "O67": [4.83, 4.52, 2.15], "O68": [5.95, 9.24, 7.88], "O69": [6.26, 1.79, 1.43], "O70": [7.18, 6.3, 3.23], "O71": [4.48, 1.68, 3.42], "O72": [1.47, 9.47, 5.53], "O73": [0.13, 1.08, 10.25], "O74": [8.47, 7.42, 11.72], "O75": [7.66, 0.65, 3.5], "O76": [-0.36, 7.47, 6.56], "O77": [9.75, 10.63, 5.23], "O78": [3.97, 8.96, 9.68], "O79": [1.44, 9.65, 8.36], "O80": [11.18, 1.84, 2.84], "O81": [5.44, 1.08, 9.13], "O82": [4.58, 10.18, 1.33], "O83": [0.31, 4.06, 5.92], "O84": [2.0, 7.68, 3.3], "O85": [8.15, 7.33, 8.29], "O86": [9.11, 3.06, 1.6], "O87": [3.84, 8.24, 6.88], "O88": [8.72, 1.49, -0.64], "O89": [0.32, 3.55, 0.58], "Zn90": [0.23, 3.51, 7.78], "Zn91": [1.79, 2.4, -0.31], "Zn92": [9.68, 1.3, 8.42], "Zn93": [5.19, 4.44, 7.19], "Zn94": [7.72, 2.47, 2.73], "Zn95": [6.65, 0.99, 10.67], "Zn96": [2.66, 5.19, 8.29], "Zn97": [6.65, 1.21, 7.69], "Zn98": [10.31, 8.85, 5.02], "Zn99": [5.57, 8.6, 0.63], "Zn100": [10.29, 5.62, 5.32], "Zn101": [4.0, 2.49, 9.1], "Zn102": [2.89, 9.17, 4.14], "Zn103": [4.2, 6.64, 5.83], "Zn104": [10.15, 7.34, 8.29], "Ag105": [5.66, 10.84, 2.97]}}, "gap_in_hse06_ev": 2.77, "gap_in_r2scan_ev": 1.57, "levels": [{"charges": "+1/0", "above_valence_edge_in_hse06_ev": 0.44, "below_conduction_edge_in_hse06_ev": 2.33, "above_valence_edge_in_r2scan_ev": -0.07}, {"charges": "0/−1", "above_valence_edge_in_hse06_ev": 1.8, "below_conduction_edge_in_hse06_ev": 0.97, "above_valence_edge_in_r2scan_ev": 1.13}, {"charges": "−1/−2", "above_valence_edge_in_hse06_ev": 2.22, "below_conduction_edge_in_hse06_ev": 0.55, "above_valence_edge_in_r2scan_ev": 1.52}], "vertical_levels": [{"from_charge": "+1", "to_charge": "0", "above_valence_edge_in_hse06_ev": 1.43, "below_conduction_edge_in_hse06_ev": 1.34}, {"from_charge": "0", "to_charge": "−1", "above_valence_edge_in_hse06_ev": 2.95, "below_conduction_edge_in_hse06_ev": -0.18, "notes_on_hse06": ["Here it lies within the conduction band."]}, {"from_charge": "−1", "to_charge": "0", "above_valence_edge_in_hse06_ev": 0.83, "below_conduction_edge_in_hse06_ev": 1.94}, {"from_charge": "−1", "to_charge": "−2", "above_valence_edge_in_hse06_ev": 3.86, "below_conduction_edge_in_hse06_ev": -1.09, "notes_on_hse06": ["Here it lies within the conduction band."]}, {"from_charge": "−2", "to_charge": "−1", "above_valence_edge_in_hse06_ev": 0.93, "below_conduction_edge_in_hse06_ev": 1.84}], "u_by_charge_in_hse06_ev": {"0": 1.36, "−1": 0.43}, "states_in_hse06": [{"charge": "+1", "unpaired_electrons": 1, "carriers": "on or beside the defect", "lowest_of_the_charges_tried_at_fermi_levels": "below 0.44 eV", "formation_energy_in_r2scan_ev": 4.88, "correction_included_in_hse06_ev": 0.17, "bonds_of_the_added_Ag": "O at 1.96, O at 1.97, O at 2.06, O at 2.09, O at 2.27, O at 2.52 Å", "atoms_with_most_spin": [{"atom": "O69", "spin": 0.58, "from_the_added_atom_angstrom": 2.3, "bonds": "Ga at 1.94, Zn at 1.95, Zn at 2.19, Ag at 2.27 Å"}, {"atom": "Ag105", "spin": 0.17}, {"atom": "O71", "spin": 0.12, "from_the_added_atom_angstrom": 2.1, "bonds": "Ga at 2.08, Ag at 2.09, In at 2.15, In at 2.29 Å"}], "other_minima": [{"uncorrected_energy_over_this_in_hse06_ev": 0.2, "unpaired_electrons": 1}, {"uncorrected_energy_over_this_in_hse06_ev": 0.34, "unpaired_electrons": 3}, {"uncorrected_energy_over_this_in_hse06_ev": 0.5, "unpaired_electrons": 1}, {"uncorrected_energy_over_this_in_hse06_ev": 0.95, "unpaired_electrons": 3}], "unpaired_electrons_tried_in_either_method": [1, 3], "starts": {"HSE06": 6, "r²SCAN": 18}, "largest_force_ev_per_angstrom": 0.032, "relaxed_positions_of_atoms_that_moved_over_0.15_angstrom": {"In17": [5.74, 2.32, 4.94], "O39": [4.58, 4.1, 5.09], "O42": [6.94, 3.72, 4.0], "O63": [6.8, 9.15, 2.53], "O70": [7.1, 6.45, 3.17], "O71": [4.64, 1.64, 3.23], "O75": [7.37, 0.9, 3.65], "O77": [9.64, 10.64, 5.11], "Zn94": [7.8, 2.63, 2.73], "Ag105": [5.74, 10.9, 2.82]}}, {"charge": "0", "unpaired_electrons": 0, "carriers": "on or beside the defect", "lowest_of_the_charges_tried_at_fermi_levels": "above 0.44 eV and below 1.80 eV", "formation_energy_in_r2scan_ev": 4.81, "bonds_of_the_added_Ag": "O at 1.94, O at 1.97, O at 2.05, O at 2.06 Å", "other_minima": [{"uncorrected_energy_over_this_in_hse06_ev": 0.58, "unpaired_electrons": 2}], "unpaired_electrons_tried_in_either_method": [0, 2], "starts": {"HSE06": 3, "r²SCAN": 13}, "largest_force_ev_per_angstrom": 0.033, "relaxed_positions_of_atoms_that_moved_over_0.15_angstrom": {"O71": [4.4, 1.88, 3.34], "Ag105": [6.04, 10.87, 2.56]}}, {"charge": "−1", "unpaired_electrons": 1, "carriers": "on or beside the defect", "lowest_of_the_charges_tried_at_fermi_levels": "above 1.80 eV and below 2.22 eV", "formation_energy_in_r2scan_ev": 5.95, "correction_included_in_hse06_ev": 0.12, "bonds_of_the_added_Ag": "O at 2.05, O at 2.07, O at 2.25, O at 2.33, O at 2.54 Å", "atoms_with_most_spin": [{"atom": "Ag105", "spin": 0.49}, {"atom": "O75", "spin": 0.17, "from_the_added_atom_angstrom": 2.1, "bonds": "Ga at 1.89, Zn at 1.98, Ag at 2.05 Å"}, {"atom": "O82", "spin": 0.12, "from_the_added_atom_angstrom": 2.1, "bonds": "Ga at 1.80, Zn at 1.98, Ag at 2.07 Å"}], "other_minima": [{"uncorrected_energy_over_this_in_hse06_ev": 0.09, "unpaired_electrons": 1}], "unpaired_electrons_tried_in_either_method": [1], "starts": {"HSE06": 2, "r²SCAN": 11}, "largest_force_ev_per_angstrom": 0.032, "relaxed_positions_of_atoms_that_moved_over_0.15_angstrom": {"O48": [4.82, 9.28, 4.55], "O69": [6.3, 1.99, 1.32], "O71": [4.42, 1.88, 3.33], "Ag105": [5.86, 10.87, 2.74]}}, {"charge": "−2", "unpaired_electrons": 0, "carriers": "on or beside the defect", "lowest_of_the_charges_tried_at_fermi_levels": "above 2.22 eV", "formation_energy_in_r2scan_ev": 7.47, "correction_included_in_hse06_ev": 0.41, "bonds_of_the_added_Ag": "O at 2.31, O at 2.42, O at 2.43, O at 2.46, O at 2.47 Å", "unpaired_electrons_tried_in_either_method": [0, 2], "starts": {"HSE06": 1, "r²SCAN": 11}, "largest_force_ev_per_angstrom": 0.008, "relaxed_positions_of_atoms_that_moved_over_0.15_angstrom": {"Ga2": [4.54, 2.83, 1.52], "Ga3": [8.19, 0.56, 4.86], "In29": [9.66, 1.14, 1.56], "O43": [8.34, 0.31, 7.67], "O48": [4.81, 9.28, 4.52], "O57": [6.44, 0.51, 5.58], "O62": [4.0, 3.79, 10.56], "O69": [6.21, 2.15, 1.25], "O71": [4.32, 2.0, 3.35], "O75": [8.12, 0.84, 3.02], "O82": [4.71, 10.38, 0.94], "O86": [9.1, 3.31, 1.73], "O88": [8.68, 1.52, -0.28], "O89": [0.29, 3.71, 0.65], "Zn90": [0.18, 3.37, 7.87], "Zn91": [1.59, 2.42, -0.21], "Zn92": [9.52, 1.28, 8.78], "Zn94": [7.49, 2.73, 2.56], "Zn95": [6.45, 0.91, 10.8]}}]}